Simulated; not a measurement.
{"formula": "Ta3C", "space_group": "Pmmn", "property": "plasma frequency and Fermi velocity", "method": {"name": "r²SCAN", "program": "The DFT code and BoltzTraP2 26.3.1", "known_error": "In our tests on 28 metals, its plasma frequencies missed the measured ones by 13% in the median and were mostly too high, most of all in the magnets Fe and FeSn, at 1.7 and 2.6 times the measured."}, "notes": ["BoltzTraP2 interpolated the bands from 1920 irreducible k-points. The sums over the Fermi surface are at 300 K, without spin–orbit coupling. The plasma frequency is Drude's, unscreened. All electrons are taken to have one mean free path λ, which isn't calculated. Correlations that make electrons heavier are left out."], "values": {"plasma_frequency_eV": 3.87, "rms_fermi_velocity_1e5_m_per_s": 4.89, "resistivity_times_mean_free_path_1e-16_ohm_m2": 16.9, "lowest_plasma_frequency_eV": 2.86, "highest_plasma_frequency_eV": 4.94, "resistivity_times_mean_free_path_along_best_axis_1e-16_ohm_m2": 10.7, "resistivity_times_mean_free_path_along_worst_axis_1e-16_ohm_m2": 31.3}, "structure": {"origin_choice": 2, "cell": {"a": 4.627, "b": 8.641, "c": 3.019}, "sites": [["Ta", "2a", 0.25, 0.25, 0.0619], ["Ta", "4e", 0.25, 0.5776, 0.3841], ["C", "2b", 0.25, 0.75, 0.8815]], "relaxed_in": "r²SCAN", "starting_structure": "a calculated one from the Open Quantum Materials Database"}, "ground_state": {"method": "r²SCAN", "program": "dft", "energy_above_hull_meV_per_atom": 104, "magnetic_order": "none"}, "notes_on_the_results": {"notes": ["The plasma frequency is 4.94 eV along a, 3.53 along b and 2.86 along c, with a root mean square of 3.87. On their own k-mesh, these sums have 0.36 states per eV and atom at the Fermi level.", "The resistivity times λ is 10.7 × 10⁻¹⁶ Ω m² along a, 19.0 along b and 31.3 along c, with a harmonic mean of 16.9."]}, "run_times": {"this_property": ["r²SCAN single point with band energies (8 atoms, 392 k-points, bands at 120 k-points): 21 s on 4 vCPUs (AMD EPYC).", "r²SCAN single point with band energies, 6 runs (8 atoms, 392 k-points): from 7 s (bands at 294 k-points) to 22 s (bands at 1,920 k-points) on 16 vCPUs (AMD EPYC), summing to 69 s.", "BoltzTraP2, band interpolation and Boltzmann transport, 4 runs (8 atoms, 6 bands): from 4 s (294 irreducible k-points) to 24 s (1,920 irreducible k-points) on 4 vCPUs (AMD EPYC), summing to 41 s.", "Together these used 23 vCPU-minutes."]}}